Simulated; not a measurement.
{"formula": "TlNbH2Cl8", "space_group": "P-1", "property": "spin–orbit splittings at the band edges", "method": {"name": "r²SCAN with spin–orbit coupling", "program": "dft", "known_error": "In our tests on 11 semiconductors with no atom heavier than tellurium, r²SCAN's split-off energies were typically 5% under the measured ones (in Carrier and Wei, arXiv:cond-mat/0403409), while its gaps are usually too narrow, and its spin splittings have had only one test against measurement (Sakano et al., arXiv:1205.3005)."}, "notes": ["The bands, and so the gap, were made self-consistent with spin–orbit coupling, with no atom moved.", "The crystal has an inversion, which with time reversal keeps every level twofold, so no band's spins are split.", "Coordinates of k are in the reciprocal axes of the conventional cell.", "The remaining notes are on the crystal's structure and ground state.", "The gap of a halide in r²SCAN+rVV10 is typically 25 to 35% too narrow, by our tests."], "caution": "The crystal's structure or ground state is in some doubt; see the notes after the results.", "values": {"r²SCAN_gap_without_the_coupling_eV": 2.35, "r²SCAN_gap_with_the_coupling_eV": 2.33, "valence_top_at": "near k = (0.2, 0.15, −0.38)", "conduction_bottom_at": "zone-boundary point k = (0.5, 0, −0.5)", "valence_spin_splitting_meV": 0, "valence_spin_splitting_coefficient_α_eV_Å": 0, "conduction_spin_splitting_meV": 0, "conduction_spin_splitting_coefficient_α_eV_Å": 0}, "structure": {"cell": {"a": 6.306, "b": 7.154, "c": 6.487, "alpha": 89.26, "beta": 96.27, "gamma": 100.62}, "sites": [["Tl", "1a", 0, 0, 0], ["Nb", "1e", 0.5, 0.5, 0], ["H", "2i", 0.3684, 0.8153, 0.6141], ["Cl", "2i", 0.1969, 0.8917, 0.5684], ["Cl", "2i", 0.1591, 0.4235, 0.8039], ["Cl", "2i", 0.4087, 0.7812, 0.1195], ["Cl", "2i", 0.3539, 0.3293, 0.2875]], "relaxed_in": "r²SCAN+rVV10", "starting_structure": "a calculated one from the Alexandria database"}, "ground_state": {"method": "r²SCAN+rVV10", "program": "dft", "energy_above_hull_meV_per_atom": 14, "magnetic_order": "none"}, "notes_on_the_results": {"notes": ["Without the coupling, neither edge is a threefold level that lies clear of the other bands, so no split-off energy is given.", "The remaining notes are on the crystal's structure and ground state.", "The crystal's relaxation moved far from the starting structure."]}, "run_times": {"this_property": ["r²SCAN single point (12 atoms, 36 k-points): 9 s on 4 vCPUs (Intel Xeon).", "r²SCAN single point (12 atoms, 144 k-points): 15 s on 16 vCPUs (Intel Xeon).", "r²SCAN single point with band energies, 2 runs (12 atoms, 36 k-points): 5 s (bands at 151 k-points) and 7 s (bands at 74 k-points) on 16 vCPUs.", "r²SCAN single point with band energies (12 atoms, 36 k-points, bands at 30 k-points): 11 s on 4 vCPUs (Intel Xeon).", "r²SCAN+SOC single point with band energies (12 atoms, 36 k-points, with a search for the band edges over many further k-points): 7 s on 16 vCPUs (AMD EPYC).", "Together these used 10 vCPU-minutes."]}}